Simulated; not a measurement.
{"formula": "KMnPaO5", "space_group": "C2/c", "property": "magnetic ground state among collinear orders", "method": {"name": "r²SCAN+U (U = 1.7 eV on Mn)", "program": "dft", "known_error": "On oxides and halides with a U in our tests, it told rightly whether a magnet has a net moment or is an antiferromagnet in 158 of 184, missed measured ordered moments by 0.3 μB on average, and gave an order to 10 of 11 that really have none."}, "notes": ["The moments are spins alone, and a site's is that within a sphere whose radius is about 0.4 of its atom's shortest bond.", "The values with spin–orbit coupling rest on a further run, with no atom moved and the spins started along c. All the others leave it out.", "Few compounds of Pa have been made, so a missing competing phase is likelier than usual.", "In our tests on oxides, the gap in r²SCAN with a U missed measured ones by 0.5 eV on average, and was about as often too wide as too narrow."], "caution": "Some of these results are doubtful; see the notes after them.", "values": {"magnetic_order": "ferromagnetic", "kind_of_order_is_decided_in_this_method": true, "net_moment_μB_per_formula_unit": 3.0, "magnetisation_T": 0.27, "site_moments_μB": {"Mn": 2.45, "Pa": 0.05}, "with_spin_orbit": {"sizes_of_spin_moments_μB": {"Mn": 2.45}, "net_spin_moment_μB_per_formula_unit": 3.0}, "without_it_on_the_same_k_points": {"sizes_of_spin_moments_μB": {"Mn": 2.45}, "net_spin_moment_μB_per_formula_unit": 3.0}, "list_of_orders": [{"order": "parallel spins", "energy_meV_per_magnetic_atom": 0}, {"order": "spins opposed in all of the Mn–Mn pairs at 4.29 Å, none at 5.39 Å and all at 6.20 Å", "energy_meV_per_magnetic_atom": 1.2}, {"order": "spins opposed in half of the Mn–Mn pairs at 4.29 Å, all at 5.39 Å and half at 6.20 Å", "energy_meV_per_magnetic_atom": 1.2}, {"order": "spins opposed in none of the Mn–Mn pairs at 4.29 Å, half at 5.39 Å and half at 6.20 Å", "energy_meV_per_magnetic_atom": 1.4}]}, "structure": {"cell": {"a": 7.313, "b": 10.019, "c": 7.911, "beta": 115.41}, "sites": [["K", "4e", 0, 0.3325, 0.25], ["Mn", "4e", 0, 0.683, 0.25], ["Pa", "4a", 0, 0, 0], ["O", "4e", 0, 0.0752, 0.25], ["O", "8f", 0.0839, 0.2005, 0.6273], ["O", "8f", 0.1835, 0.4359, 0.8908]], "relaxed_in": "r²SCAN+U (U = 1.7 eV on Mn)", "starting_structure": "a calculated one from the Alexandria database"}, "ground_state": {"method": "r²SCAN+U", "program": "dft", "energy_above_hull_meV_per_atom": 189}, "notes_on_the_results": {"notes": ["By their coarse meshes of k-points, the list's energies can be several meV off.", "This is the lowest state found from 11 collinear starts. The list's distances and energies, per Mn, are from rougher runs with fewer k-points, on the structure relaxed from parallel spins. With the full k-points, and relaxed only where that promised a gain, the best other state lies 1.2 meV per Mn higher. The list leaves out further states, from +2.0 up.", "The electrons with a U may settle in several states, and this is the lowest that a search found in this cell."]}}